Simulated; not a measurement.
{"material": "amorphous SiO₂/largely crystalline HfO₂ with an oxide layer of 75% B and 25% Ag", "family": "dipole layers between amorphous silica and largely crystalline hafnia", "design": {"dopant": "Ag", "codopant": "B", "share": 75}, "added_cations_1e14_per_cm2": {"Ag": 1.81, "B": 5.44}, "method": "Learned potentials made this structure. NEP89 quenched the two films, and PET-MAD relaxed them, and then, with every mass set to 25 u, melted the middle of the stack at 5000 K, held it at 3200 K for 4.5 ps, cooled it to 1400 K in 9 ps and then to 100 K, and relaxed it. r²SCAN at 500 eV (PAW, Γ point, dipole correction) then relaxed it for up to 12 steps, towards 0.12 eV/Å. Atoms tagged 0 stayed where the potentials put them, and those tagged 2 moved as one body. The undoped stacks' and crystalline oxides' values were calculated beforehand in the DFT code, with the same PAW files. A threshold shift is the vacuum step of a blank, which is the same stack with a layer of HfO₂, less this stack's.", "check_against_measurements": "This method missed its check: for six elements, differences between mean shifts were 0.32 V off, where 0.25 was allowed and predicting no change gives 0.44. That supports a large change's direction, and not its size. The other quantities are unchecked. No measured shift was compared for Ag. No measured shift was compared for B.", "limits": "There is no silicon channel, gate metal or fixed charge, and the layer was put at the interface by hand. The potentials have no explicit long-range electrostatics. PET-MAD's energies favour large dipoles more than r²SCAN's do, so it probably exaggerates differences between layers. The slab's free faces can set its gap. The melt's height is fixed by an assumed volume for each oxide, which the added thickness mostly repeats.", "note": "This is one small glass. Its step scatters from glass to glass by 0.6 to 1.2 V, depending on the layer, so only the mean of many is a prediction. A state's shares are as the DFT code divides it among the atoms, and another division would give other shares.", "zero_of_the_shifts": "The blank only adds HfO₂ to HfO₂, which should shift nothing, yet its vacuum step lies 0.26 ± 0.05 V from that of the stack with no layer, for an unknown cause. So the zero of these shifts is unsure by about that much, and those from the blank were mostly more negative than the measured ones.", "threshold_shift_of_all_cells_V": {"mean": -0.613, "standard_error": 0.095, "cells": 127, "mean_from_the_stack_with_no_layer": -0.352}, "r2SCAN": {"vacuum_step_hafnia_less_silica_eV": -1.203, "slab_gap_eV": 3.109, "highest_filled_state_shares": {"Si": 0.02, "O": 0.39, "Hf": 0.03, "Ag": 0.56, "B": 0.0}, "lowest_empty_state_shares": {"Si": 0.01, "O": 0.45, "Hf": 0.24, "Ag": 0.28, "B": 0.01}, "threshold_shift_V": -0.064, "largest_force_left_eV_per_angstrom": 0.085, "dopants": {"Ag": {"effective_coordination_number": 2.83, "oxygen_bond_angstrom": 2.323, "share_of_its_oxygens_on_Si": 0.8, "share_of_its_oxygens_on_Hf": 0.2}, "B": {"effective_coordination_number": 2.96, "oxygen_bond_angstrom": 1.373, "share_of_its_oxygens_on_Si": 0.65, "share_of_its_oxygens_on_Hf": 0.35}}, "Si_O_Si_bridges": 40, "oxygens_on_one_Si": 16, "O_O_bonds": 0}, "structure_from_the_learned_potentials": {"cell_angstrom": [10.5, 10.5, 29.0], "elements": "Si O Si O O O O O O Si O O Si O O O Si O O O Si O O O Si O O O O O Si O Si Si Si Si Si Si O O O O O Si Si O O O Si O O Si O Si Si O O Si O Si O O O O Si O O O O O Si O O O O Hf O O O O Hf O O Hf O Hf Hf O O O O O Hf O Hf O Hf O Hf Hf Hf O Hf O Hf O Hf O Hf O O Hf O O Hf O Hf O O O O O O Hf Hf Hf Hf O O O O Hf O O O O O O O O O Hf O O Ag B B O B O Ag O B O O O O B B O O O", "tags": "110101100111101110000000111110101111000111001001001010011001101110010001122221121222121211112112111212122211222112112211121112211222222211112212111111111111111111", "positions_angstrom": [[9.06, 7.245, 12.152], [7.004, 9.534, 10.48], [9.562, 9.841, 6.685], [0.796, 8.864, 16.258], [8.583, 8.67, 6.077], [0.001, 6.635, 11.702], [1.875, 1.402, 12.45], [3.155, 3.699, 8.24], [9.185, 4.072, 5.98], [4.389, 7.683, 11.22], [2.038, 0.103, 10.167], [1.371, 0.793, 15.035], [7.04, 8.004, 9.924], [2.905, 9.26, 7.973], [3.09, 8.173, 10.359], [9.411, 1.765, 12.714], [3.118, 9.568, 9.53], [1.441, 1.63, 7.676], [7.373, 2.01, 6.16], [2.531, 6.176, 7.69], [7.741, 3.559, 6.611], [5.068, 5.57, 7.97], [2.299, 7.861, 5.749], [6.284, 1.317, 8.431], [2.215, 1.571, 10.836], [1.357, 2.656, 9.974], [8.149, 7.241, 10.828], [3.703, 2.113, 10.74], [7.95, 1.941, 14.68], [8.574, 0.166, 7.702], [5.096, 2.517, 11.465], [7.752, 3.458, 8.267], [4.44, 10.255, 15.199], [7.039, 2.496, 9.33], [8.953, 2.872, 11.565], [1.918, 0.232, 13.606], [7.122, 0.737, 7.175], [2.515, 6.272, 6.072], [0.587, 4.054, 7.696], [4.844, 3.424, 12.709], [10.004, 4.055, 11.232], [3.401, 5.413, 10.107], [2.121, 0.061, 5.772], [1.067, 1.28, 6.107], [5.608, 10.123, 11.06], [4.037, 5.784, 5.596], [10.129, 0.573, 5.772], [9.613, 10.124, 14.708], [3.575, 5.255, 8.524], [0.416, 9.106, 7.197], [7.856, 3.386, 12.722], [7.108, 8.424, 6.776], [5.955, 3.222, 10.26], [5.492, 5.781, 6.409], [1.964, 9.177, 6.647], [4.594, 10.181, 9.783], [9.158, 8.728, 12.816], [1.657, 3.068, 8.412], [7.347, 8.009, 8.335], [0.399, 5.11, 12.095], [5.614, 7.269, 10.22], [6.373, 9.893, 6.616], [4.982, 8.959, 12.047], [1.993, 4.913, 11.961], [0.347, 10.369, 15.913], [0.985, 2.749, 5.398], [1.237, 5.369, 5.524], [8.313, 2.129, 10.295], [6.233, 7.219, 6.143], [6.572, 4.59, 6.083], [0.334, 4.105, 6.095], [3.411, 10.189, 13.91], [2.1, 9.081, 18.765], [2.337, 8.178, 21.782], [0.574, 3.244, 23.597], [4.086, 7.064, 22.068], [5.832, 5.658, 21.583], [8.762, 4.956, 15.327], [7.98, 8.921, 16.492], [7.59, 0.437, 23.534], [3.933, 8.15, 18.06], [4.082, 3.248, 23.595], [0.58, 0.435, 23.54], [4.08, 1.813, 22.07], [8.494, 6.264, 13.352], [0.586, 7.061, 22.075], [2.354, 4.832, 16.59], [7.578, 3.247, 23.593], [0.549, 1.234, 19.794], [10.45, 4.908, 13.655], [7.352, 9.8, 19.241], [4.295, 1.297, 15.781], [9.328, 4.397, 23.17], [0.488, 4.284, 19.569], [0.57, 7.952, 18.042], [2.324, 0.401, 21.585], [9.235, 0.564, 18.987], [0.638, 6.838, 19.887], [7.163, 3.101, 18.151], [2.328, 4.396, 23.17], [2.407, 0.491, 19.422], [5.83, 2.929, 21.775], [2.137, 5.381, 19.566], [4.078, 5.688, 23.536], [0.576, 1.811, 22.068], [4.092, 8.496, 23.597], [7.836, 8.148, 18.247], [9.699, 9.135, 18.878], [5.831, 4.398, 23.164], [7.586, 8.497, 23.595], [5.836, 8.181, 21.773], [5.942, 5.767, 19.399], [8.88, 4.046, 17.514], [9.329, 5.657, 21.589], [5.781, 0.537, 19.524], [5.821, 1.048, 11.761], [9.339, 9.649, 23.166], [9.34, 8.179, 21.782], [5.803, 4.501, 17.897], [0.4, 4.535, 16.335], [4.454, 9.61, 19.248], [0.591, 8.494, 23.602], [0.849, 9.578, 13.15], [7.702, 0.193, 15.681], [9.349, 5.332, 19.453], [7.581, 1.813, 22.064], [5.839, 9.646, 23.165], [7.641, 6.861, 19.937], [4.018, 6.591, 19.806], [5.833, 0.404, 21.583], [7.577, 5.689, 23.542], [7.586, 7.064, 22.069], [4.083, 0.437, 23.538], [2.327, 2.925, 21.785], [9.334, 0.404, 21.578], [2.322, 5.653, 21.587], [7.883, 1.26, 17.386], [2.95, 4.127, 18.281], [5.872, 7.37, 18.069], [7.571, 4.361, 19.702], [0.58, 5.686, 23.547], [2.337, 9.646, 23.17], [7.542, 1.782, 19.833], [9.328, 2.931, 21.777], [5.781, 4.615, 14.341], [3.075, 5.566, 11.419], [9.552, 4.49, 16.382], [3.82, 6.468, 12.145], [10.035, 9.482, 13.519], [9.384, 6.709, 17.911], [3.035, 3.018, 14.026], [5.38, 1.733, 17.853], [8.369, 2.324, 13.498], [10.28, 0.643, 17.171], [6.004, 10.159, 14.841], [4.067, 9.141, 16.343], [2.279, 6.629, 17.657], [4.188, 1.497, 17.144], [9.229, 5.366, 14.106], [3.669, 4.739, 15.26], [4.038, 1.567, 20.078], [2.983, 1.281, 17.706]]}, "structure_after_r2SCAN": {"cell_angstrom": [10.5, 10.5, 29.0], "elements": "Si O Si O O O O O O Si O O Si O O O Si O O O Si O O O Si O O O O O Si O Si Si Si Si Si Si O O O O O Si Si O O O Si O O Si O Si Si O O Si O Si O O O O Si O O O O O Si O O O O Hf O O O O Hf O O Hf O Hf Hf O O O O O Hf O Hf O Hf O Hf Hf Hf O Hf O Hf O Hf O Hf O O Hf O O Hf O Hf O O O O O O Hf Hf Hf Hf O O O O Hf O O O O O O O O O Hf O O Ag B B O B O Ag O B O O O O B B O O O", "tags": "110101100111101110000000111110101111000111001001001010011001101110010001122221121222121211112112111212122211222112112211121112211222222211112212111111111111111111", "positions_angstrom": [[8.924, 7.229, 12.063], [6.963, 9.518, 10.472], [9.562, 9.841, 6.685], [0.344, 8.914, 16.157], [8.583, 8.67, 6.077], [-0.097, 6.661, 11.688], [1.655, 1.496, 12.41], [3.155, 3.699, 8.24], [9.185, 4.072, 5.98], [4.323, 7.733, 11.228], [2.014, 0.16, 10.148], [0.984, 0.817, 14.964], [6.965, 7.994, 9.898], [2.905, 9.26, 7.973], [3.02, 8.235, 10.385], [9.307, 1.806, 12.726], [3.086, 9.611, 9.531], [1.441, 1.63, 7.676], [7.373, 2.01, 6.16], [2.531, 6.176, 7.69], [7.741, 3.559, 6.611], [5.068, 5.57, 7.97], [2.299, 7.861, 5.749], [6.284, 1.317, 8.431], [2.167, 1.614, 10.846], [1.351, 2.705, 9.966], [8.049, 7.139, 10.727], [3.664, 2.128, 10.872], [7.719, 2.044, 14.594], [8.574, 0.166, 7.702], [5.098, 2.531, 11.527], [7.752, 3.458, 8.267], [4.045, 10.378, 15.145], [7.01, 2.505, 9.331], [8.919, 2.893, 11.536], [1.59, 0.306, 13.543], [7.122, 0.737, 7.175], [2.515, 6.272, 6.072], [0.587, 4.054, 7.696], [4.885, 3.42, 12.796], [9.987, 4.059, 11.205], [3.343, 5.422, 10.101], [2.121, 0.061, 5.772], [1.067, 1.28, 6.107], [5.586, 10.138, 11.066], [4.037, 5.784, 5.596], [10.129, 0.573, 5.772], [9.236, 10.137, 14.519], [3.575, 5.255, 8.524], [0.416, 9.106, 7.197], [7.794, 3.463, 12.622], [7.108, 8.424, 6.776], [5.913, 3.212, 10.264], [5.492, 5.781, 6.409], [1.964, 9.177, 6.647], [4.561, 10.222, 9.797], [8.914, 8.741, 12.626], [1.657, 3.068, 8.412], [7.347, 8.009, 8.335], [0.31, 5.146, 12.095], [5.51, 7.32, 10.184], [6.373, 9.893, 6.616], [4.941, 8.991, 12.06], [1.908, 4.985, 11.956], [-0.107, 10.4, 15.757], [0.985, 2.749, 5.398], [1.237, 5.369, 5.524], [8.29, 2.121, 10.279], [6.233, 7.219, 6.143], [6.572, 4.59, 6.083], [0.334, 4.105, 6.095], [3.08, 10.245, 13.817], [1.531, 9.168, 18.658], [1.757, 8.27, 21.663], [-0.006, 3.336, 23.478], [3.506, 7.156, 21.949], [5.252, 5.749, 21.464], [8.455, 4.928, 15.194], [7.525, 9.01, 16.37], [7.01, 0.529, 23.415], [3.368, 8.257, 17.952], [3.502, 3.34, 23.476], [0.0, 0.527, 23.42], [3.5, 1.905, 21.951], [8.354, 6.285, 13.271], [0.006, 7.153, 21.956], [1.905, 4.872, 16.521], [6.998, 3.339, 23.474], [-0.03, 1.301, 19.631], [10.294, 4.93, 13.641], [6.78, 9.902, 19.08], [3.783, 1.407, 15.705], [8.748, 4.489, 23.051], [-0.077, 4.391, 19.493], [0.005, 8.028, 17.93], [1.744, 0.492, 21.466], [8.653, 0.639, 18.854], [0.06, 6.94, 19.771], [6.605, 3.214, 18.039], [1.748, 4.488, 23.051], [1.847, 0.578, 19.303], [5.25, 3.02, 21.656], [1.564, 5.487, 19.461], [3.498, 5.78, 23.417], [-0.004, 1.902, 21.949], [3.512, 8.588, 23.478], [7.274, 8.237, 18.104], [9.139, 9.22, 18.758], [5.251, 4.49, 23.045], [7.006, 8.589, 23.476], [5.256, 8.272, 21.654], [5.368, 5.875, 19.262], [8.356, 4.102, 17.418], [8.749, 5.749, 21.47], [5.213, 0.648, 19.411], [5.835, 1.058, 11.766], [8.759, 9.741, 23.047], [8.759, 8.27, 21.662], [5.314, 4.666, 17.699], [-0.027, 4.445, 16.368], [3.881, 9.73, 19.125], [0.011, 8.585, 23.483], [0.546, 9.671, 13.013], [7.378, 0.316, 15.596], [8.776, 5.424, 19.342], [7.001, 1.905, 21.945], [5.259, 9.738, 23.046], [7.072, 6.954, 19.809], [3.454, 6.72, 19.7], [5.253, 0.496, 21.464], [6.997, 5.781, 23.423], [7.006, 7.156, 21.95], [3.502, 0.529, 23.419], [1.747, 3.017, 21.666], [8.754, 0.495, 21.459], [1.742, 5.744, 21.468], [7.306, 1.382, 17.292], [2.487, 4.245, 18.25], [5.307, 7.479, 17.959], [6.98, 4.46, 19.596], [-0.0, 5.778, 23.428], [1.757, 9.738, 23.051], [6.978, 1.873, 19.73], [8.748, 3.023, 21.658], [5.537, 4.329, 14.747], [3.003, 5.618, 11.403], [9.129, 4.461, 16.32], [3.752, 6.507, 12.132], [9.729, 9.534, 13.351], [8.822, 6.786, 17.791], [2.798, 3.145, 13.778], [4.802, 1.9, 17.783], [8.229, 2.401, 13.439], [9.602, 0.651, 16.917], [5.621, 10.362, 14.838], [3.624, 9.26, 16.262], [1.738, 6.706, 17.536], [3.632, 1.628, 17.057], [9.029, 5.36, 14.026], [3.26, 4.673, 15.253], [3.462, 1.665, 19.965], [2.416, 1.398, 17.595]]}, "run_times": ["melt and quench of 2 cells with the learned potential PET-MAD, 64 runs (162 atoms): 2,825 to 5,617 s each on 4 vCPUs (AMD EPYC, Intel Xeon).", "r²SCAN relaxation, 127 runs (162 atoms): 125 to 1,172 s each on 16 vCPUs (AMD EPYC, Intel Xeon).", "HSE06 single point, 4 runs (162 atoms): 470 to 717 s each on 16 vCPUs (AMD EPYC, Intel Xeon)."]}